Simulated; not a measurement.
{"formula": "MgV4S8", "space_group": "F-43m", "property": "electric field gradients and quadrupole couplings", "method": {"name": "r²SCAN", "program": "dft", "known_error": "In our tests on 74 crystals, none a known magnet or with a U, 83 quadrupole couplings lay typically 10% from the measured ones, but small ones can be far off, and in four salts with nearly degenerate d orbitals Fe's Mössbauer splittings were mostly 1.6 to 3 times too large."}, "notes": ["The gradients are for atoms at rest. Vzz is the tensor's principal value of largest size. A coupling is the size of eQVzz/h, for the isotope's tabulated quadrupole moment Q (Stone, IAEA, INDC(NDS)-0833, 2021). A site's number counts its element's sites in the structure's order.", "The gradients are those of the magnetic state, whose order, uneven filling of the orbitals or slight distortion can give a site a gradient or an asymmetry that the structure's symmetry forbids. Where it makes a site's atoms differ, the largest is given. An NQR line leaves out the hyperfine field of that order, which would split it.", "The remaining notes are on the crystal's structure and ground state.", "r²SCAN can choose the wrong magnetic order, or give one to a crystal that really has none."], "caution": "The crystal's structure or ground state is in some doubt; see the notes after the results.", "structure": {"cell": {"a": 9.869}, "sites": [["Mg", "4a", 0, 0, 0], ["V", "16e", 0.3888, 0.3888, 0.3888], ["S", "16e", 0.1388, 0.1388, 0.1388], ["S", "16e", 0.6246, 0.6246, 0.6246]], "relaxed_in": "r²SCAN", "starting_structure": "a calculated one from the Materials Project"}, "values": {"sites": {"Mg": {"Vzz_1e21_V_per_m2": 0.0}, "V": {"Vzz_1e21_V_per_m2": -0.77, "asymmetry": 0.0, "Vzz_axis": "along ⟨111⟩", "isotope": "51V", "quadrupole_coupling_size_MHz": 0.973, "highest_NQR_line_MHz": 0.209}, "S1": {"Vzz_1e21_V_per_m2": -3.01, "asymmetry": 0.0, "isotope": "33S", "quadrupole_coupling_size_MHz": 5.04, "highest_NQR_line_MHz": 2.52}, "S2": {"Vzz_1e21_V_per_m2": -4.17, "asymmetry": 0.0, "isotope": "33S", "quadrupole_coupling_size_MHz": 6.99, "highest_NQR_line_MHz": 3.5}}}, "ground_state": {"method": "r²SCAN", "program": "dft", "energy_above_hull_meV_per_atom": 11, "magnetic_order": "ferromagnetic"}, "notes_on_the_results": {"notes": ["Among the atoms of V, Vzz lies along 4 different directions.", "By Löwdin's projections, V's d orbitals hold 3.65 electrons, and dxy + dx²−y² − (dxz + dyz)/2 − dz² is −0.07, with z along the axis of Vzz. These counts move charge from anions to cations, so they compare only between sites with like neighbours, and to about 0.03 electron. A positive imbalance makes Vzz more positive, but uneven p orbitals, which aren't counted, often outweigh it.", "The remaining notes are on the crystal's structure and ground state.", "Learned potentials relaxed some other structures of this formula and put them higher, and DFT didn't calculate them, so one may still be lower.", "Without a U, the gap in r²SCAN of a compound with moments on an open d shell can be several times too narrow."]}, "run_times": {"this_property": ["r²SCAN single point with electric field gradients (13 atoms, 6×6×6 k-mesh, spin-polarised): 33 s on 4 vCPUs (AMD EPYC).", "r²SCAN single point (13 atoms, 6×6×6 k-mesh, spin-polarised): 35 s on 4 vCPUs (AMD EPYC).", "Together these used 4.5 vCPU-minutes."]}}